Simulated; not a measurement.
{"formula": "Y6In3O", "space_group": "Cmc2_1", "property": "orbital make-up of the electronic states", "method": {"name": "r²SCAN, with Löwdin's projections of the states", "program": "our DFT code", "known_error": "In our tests on 61 crystals, our DFT code and VASP agreed within 0.05 eV on a centre and 1 point on a share nine times in ten, but another choice of orbitals often changes a share by 10 to 60% of itself, and typically moves a centre by 0.1 eV, or by 0.3 for an early metal's d and 0.7 for a metal's p."}, "notes": ["Our DFT code projects the states on free atoms' orbitals, made orthogonal by Löwdin's method, and our own script averages over energy, so counts and shares are approximate.", "A shell's centre is the mean energy of the middle 80% of its filled states, over all its element's atoms, and its marks are the means around their 10% and 90% points. Its count includes its share of the bonds, so a formally empty shell has one too.", "What a shell has below the lowest energy that is counted, as in the 2s bands of N, O and F, is left out, so its count can be short.", "Energies are from the Fermi level, and states are counted down to −12 eV, or −17 for In 5s. A shell may have gaps between its marks, so its centre is a mean and needn't be a level. Weight in a distant band can pull a mark far out, and the centre too.", "Densities of states are of both spins, and are converged to about 5%, except beside narrow peaks and in dips. Those at the Fermi level are averaged over about 0.1 eV, so beside a steep edge they take in its tail.", "The rest of the states lies in shells that aren't named, such as most elements' outer s, or in no orbital, as between the atoms. Most metals' empty p shells aren't projected on, so their neighbours' counts and shares take in part of that weight.", "The d shell of Y is wide enough to take in part of the neighbours' states, so its weight in the filled states and at the Fermi level can be too high.", "These states are calculated without spin–orbit coupling, which would split In 5p.", "The remaining notes are on the crystal's structure and ground state.", "r²SCAN can give a metal moments that are too large, or that the real one lacks, and can choose the wrong order."], "structure": {"cell": {"a": 12.159, "b": 14.195, "c": 6.335}, "sites": [["Y", "4a", 0, 0.0903, 0], ["Y", "4a", 0, 0.3043, 0.2903], ["Y", "8b", 0.1569, 0.2913, 0.8147], ["Y", "8b", 0.2246, 0.4519, 0.3405], ["In", "4a", 0, 0.4788, 0.6135], ["In", "8b", 0.1197, 0.1209, 0.4781], ["O", "4a", 0, 0.2493, 0.9684]], "relaxed_in": "r²SCAN", "starting_structure": "a calculated one from the Alexandria database"}, "values": {"filled_shells": {"Y 4d": {"electrons_per_atom": 1.9, "centre_eV": -1.65, "lower_mark_eV": -5.6, "upper_mark_eV": -0.3}, "In 5s": {"electrons_per_atom": 1.2, "centre_eV": -5.79, "lower_mark_eV": -7.1, "upper_mark_eV": -3.4}, "In 5p": {"electrons_per_atom": 2.5, "centre_eV": -1.81, "lower_mark_eV": -4.2, "upper_mark_eV": -0.6}, "O 2p": {"electrons_per_atom": 4.8, "centre_eV": -5.85, "lower_mark_eV": -6.1, "upper_mark_eV": -5.2}}, "states_at_the_fermi_level_per_eV_per_atom": 0.51, "mean_states_per_eV_per_atom_in_ranges_from_the_fermi_level": {"−1.5 to 0 eV": 0.73, "−0.3 to 0 eV": 0.53, "0 to 0.3 eV": 0.79, "0 to 1.5 eV": 0.84}, "shares_at_the_fermi_level_percent": {"Y 4d": 78, "In 5p": 11, "In 5s": 1, "the rest": 9}, "states_at_the_fermi_level_per_eV_per_atom_of_its_element": {"Y 4d": 0.67, "In 5s": 0.022, "In 5p": 0.19, "O 2p": 0.023}}, "ground_state": {"method": "r²SCAN", "program": "our DFT code", "energy_above_hull_meV_per_atom": 104, "magnetic_order": "antiferromagnetic"}, "notes_on_the_results": {"notes": ["Within 1.5 eV of the Fermi level the density of states, per eV and atom and averaged over about 0.1 eV, is highest (1.07) at +0.35 eV. Within 1.5 eV of the Fermi level it is lowest (0.46) at −0.10 eV."]}, "run_times": {"this_property": ["Our DFT code, r²SCAN single point with density of states, 2 runs (40 atoms, 54 k-points, 330-point k-mesh for the density of states, spin-polarised): 15 to 23 min each on 16 vCPUs (AMD EPYC)."]}}